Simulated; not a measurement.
{"formula": "C6H12MgO14P2", "space_group": "P-1", "property": "band gap under pressure", "method": {"name": "r²SCAN+rVV10, from cells of slightly less and more volume with the shape and atoms relaxed, at 0 K", "program": "dft", "known_error": "In our tests of r²SCAN on nine mostly stiff crystals without moments, the gap's dE/d ln V was on average 1.0 eV from the measured one and its dE/dP 7 meV per GPa, though a soft crystal's error per GPa can be many times that."}, "notes": ["Its molecules, chains or layers are only weakly bound to one another, so the modulus, and any slope per GPa, is rough.", "The remaining notes are on the crystal's structure and ground state.", "The gap in r²SCAN+rVV10 is typically 20 to 30% too narrow, by our tests."], "values": {"gap_slope_with_pressure_meV_per_GPa": -118, "gap_slope_with_log_volume_eV": 2.87, "least_direct_gap_slope_with_log_volume_eV": 2.79, "hydrostatic_bulk_modulus_GPa": 24.4}, "structure": {"cell": {"a": 5.046, "b": 5.302, "c": 11.8, "alpha": 87.04, "beta": 88.69, "gamma": 86.47}, "sites": [["Mg", "1a", 0, 0, 0], ["H", "2i", 0.0604, 0.9954, 0.4005], ["H", "2i", 0.2127, 0.1545, 0.7996], ["H", "2i", 0.3022, 0.0626, 0.2839], ["H", "2i", 0.3783, 0.7563, 0.8361], ["H", "2i", 0.4515, 0.3053, 0.5551], ["H", "2i", 0.4408, 0.1263, 0.8883], ["C", "2i", -0.0195, 0.6417, 0.6744], ["C", "2i", 0.1358, 0.1261, 0.3364], ["C", "2i", 0.209, 0.5689, 0.5989], ["P", "2i", 0.2663, 0.4928, 0.1354], ["O", "2i", 0.0879, 0.5482, 0.2494], ["O", "2i", 0.1576, 0.2845, 0.0755], ["O", "2i", 0.2747, 0.7527, 0.0784], ["O", "2i", 0.2794, 0.0471, 0.8632], ["O", "2i", 0.2979, 0.3313, 0.6106], ["O", "2i", 0.3009, 0.7243, 0.5302], ["O", "2i", 0.4486, 0.5823, 0.8188]], "relaxed_in": "r²SCAN+rVV10", "starting_structure": "a measured one from the Crystallography Open Database"}, "ground_state": {"method": "r²SCAN+rVV10", "program": "dft", "energy_above_hull_meV_per_atom": 132, "band_gap_eV": 3.71, "magnetic_order": "none"}, "notes_on_the_results": {"notes": ["With 2% less and more volume (steps of 0.02 in ln V), and the shape and atoms relaxed, the pressure changes by +0.53 and −0.44 GPa, which is a bulk modulus of 24.4 GPa. Each 1% of volume changes a by 0.27%, b by 0.13% and c by 0.62%, and the angles too.", "The r²SCAN+rVV10 gap changes by −59 meV when squeezed and by +56 meV when stretched, so dE/d ln V is 2.87 eV and dE/dP is −117.6 meV per GPa.", "The least direct gap changes by −57 meV when squeezed and by +55 meV when stretched, so its dE/d ln V is 2.79 eV and its dE/dP is −114.6 meV per GPa.", "The remaining notes are on the crystal's structure and ground state.", "Its volume ends 6% smaller than in the measured structure from which it began. The calculation leaves out thermal and zero-point expansion."]}, "run_times": {"this_property": ["r²SCAN+rVV10 relaxation in a fixed cell, 11 runs (35 atoms, 128 k-points): from 19 s (1 step) to 93 s (11 steps) on 16 vCPUs (AMD EPYC), summing to 9.3 min.", "r²SCAN+rVV10 single point with band energies, 3 runs (35 atoms, 32 k-points): from 9 s (bands at 56 k-points) to 12 s (bands at 55 k-points) on 16 vCPUs (AMD EPYC), summing to 32 s.", "Together these used 2.6 vCPU-hours."]}}